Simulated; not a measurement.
{"formula": "Ca2Pd3Bi4", "space_group": "I4/mmm", "property": "electric field gradients and quadrupole couplings", "method": {"name": "r²SCAN+rVV10", "program": "our DFT code", "known_error": "In our tests on 74 crystals, 83 quadrupole couplings of various elements lay typically 10% from the measured ones, and within 25% four times in five, though small ones can be far off."}, "notes": ["The gradients are for atoms at rest. Vzz is the tensor's principal value of largest size. A coupling is the size of eQVzz/h, for the isotope's tabulated quadrupole moment Q (Stone, IAEA, INDC(NDS)-0833, 2021, and for Bi arXiv:2503.19488). A site's number counts its element's sites in the structure's order. The gradients are calculated with harder PAW data than usual, which can change the gradients at elements other than Bi by about a tenth.", "Spin–orbit coupling is left out, which can move the gradients at and beside Bi. In our tests it moved some heavy elements' by next to nothing, and Bi's in Bi₂Se₃ by over half."], "caution": "Some of these results are doubtful; see the notes after them.", "structure": {"cell": {"a": 4.65, "c": 41.646}, "sites": [["Ca", "4e", 0, 0, 0.0513], ["Ca", "4e", 0, 0, 0.1871], ["Pd", "4c", 0, 0.5, 0], ["Pd", "4d", 0, 0.5, 0.25], ["Pd", "4e", 0, 0, 0.3475], ["Bi", "4e", 0, 0, 0.284], ["Bi", "4e", 0, 0, 0.4609], ["Bi", "8g", 0, 0.5, 0.1168]], "relaxed_in": "r²SCAN+rVV10", "starting_structure": "a guess, made by putting other elements into another crystal's structure, and relaxing or resizing it with learned potentials"}, "values": {"sites": {"Ca1": {"Vzz_1e21_V_per_m2": -0.32, "asymmetry": 0.0, "isotope": "43Ca", "quadrupole_coupling_size_MHz": 0.312, "highest_NQR_line_MHz": 0.067}, "Ca2": {"Vzz_1e21_V_per_m2": -0.09, "asymmetry": 0.0, "isotope": "43Ca", "quadrupole_coupling_size_MHz": 0.085, "highest_NQR_line_MHz": 0.018}, "Pd1": {"Vzz_1e21_V_per_m2": -4.5, "asymmetry": 0.03, "isotope": "105Pd", "quadrupole_coupling_size_MHz": 71.8, "highest_NQR_line_MHz": 21.5}, "Pd2": {"Vzz_1e21_V_per_m2": 2.11, "asymmetry": 0.0, "isotope": "105Pd", "quadrupole_coupling_size_MHz": 33.6, "highest_NQR_line_MHz": 10.1}, "Pd3": {"Vzz_1e21_V_per_m2": -1.33, "asymmetry": 0.0, "isotope": "105Pd", "quadrupole_coupling_size_MHz": 21.3, "highest_NQR_line_MHz": 6.39}, "Bi1": {"Vzz_1e21_V_per_m2": 4.12, "asymmetry": 0.0, "Vzz_axis": "along c (towards a neighbouring Pd)", "isotope": "209Bi", "quadrupole_coupling_size_MHz": 42.0, "highest_NQR_line_MHz": 7.0}, "Bi2": {"Vzz_1e21_V_per_m2": 44.7, "asymmetry": 0.0, "Vzz_axis": "along c", "isotope": "209Bi", "quadrupole_coupling_size_MHz": 456, "highest_NQR_line_MHz": 76.1}, "Bi3": {"Vzz_1e21_V_per_m2": -42.2, "asymmetry": 0.07, "Vzz_axis": "along c", "isotope": "209Bi", "quadrupole_coupling_size_MHz": 430, "highest_NQR_line_MHz": 71.7}}}, "ground_state": {"method": "r²SCAN+rVV10", "program": "our DFT code", "energy_above_hull_meV_per_atom": 37, "magnetic_order": "none"}, "notes_on_the_results": {"notes": ["At Bi1, a coarser mesh of k-points changes the gradient by 11%.", "By Löwdin's projections, Bi1's p orbital along the axis of Vzz holds 1.15 electrons, and the two across it 1.23 each on average; Bi2's p orbital along the axis of Vzz holds 1.02 electrons, and the two across it 1.26 each on average; Bi3's p orbital along the axis of Vzz holds 1.31 electrons, and the two across it 1.03 each on average. These counts move charge from anions to cations, so they compare only between sites with like neighbours, and to about 0.03 electron. In our tests such counts followed large changes of a gradient, but not always those of about 10%.", "The gradient at Pd1, Pd2 and Pd3 is what is left of large parts that cancel. In our repeats of gradients over 0.3 × 10²¹ V/m² that passed our other checks, our DFT code's and VASP's sizes differed by over a quarter at 3 of 36 sites of Pd and 12 of 55 of Pt.", "At Ca1, Ca2, Pd1, Pd2 and Pd3, a coarser mesh of k-points may change the gradient by up to a quarter, or by 0.04 × 10²¹ V/m² where it is small."]}, "run_times": {"this_property": ["Our DFT code, r²SCAN+rVV10 single point with electric field gradients, 2 runs (18 atoms, 800 eV cutoff): 66 s (256 k-points) and 1.9 min (400 k-points) on 16 vCPUs (Intel Xeon).", "Our DFT code, r²SCAN+rVV10 single point (18 atoms, 256 k-points): 56 s on 16 vCPUs (Intel Xeon).", "Together these used 62 vCPU-minutes."]}}